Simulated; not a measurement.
{"material": "Ti₃Cu₄ on CdS(10-10)", "family": "metallic compounds on III–V and II–VI semiconductors", "design": {"semiconductor": "CdS", "face": "(10-10)", "contact": "Ti3Cu4"}, "name": "Ti₃Cu₄ on CdS(10-10)", "semiconductor": "CdS", "semiconductor_face": "(10-10)", "contact": "Ti3Cu4", "contact_structure": "relaxed from COD 1525233", "contact_space_group": "I4/mmm", "spin": "none, so any magnetic order is left out", "terminating_element": null, "segregated_element": null, "method": "Periodic cells of alternating semiconductor and contact, each with two interfaces and its own orientation of the contact, which takes the strain. The learned potential PET-MAD chose each cell's endings and arrangement. Our DFT code then relaxed all but the semiconductor's middle in r²SCAN (PAW, 480 eV). A barrier joins r²SCAN's Fermi level to the bulk's HSE06 band edges through the electrostatic potential in that middle, with spin–orbit coupling in the valence edge. It and the interface energy are means of the cell's two interfaces. The interface energy is against the bulk semiconductor and the strained contact, whose strain energy is the learned potential's, at the chemical potentials given, which are in the middle of any range that is left free, and against the pure element for any added atoms. That with no reservoir has each cell at the potentials that favour it least, of those that the two crystals allow. A relaxation has settled once its forces are under 0.12 eV/Å and the next step promises under 0.03 eV, or once they are under 0.35 eV/Å and two steps have gained under 0.03 eV.", "check_against_measurements": {"summary": "This method failed its comparison with measurements on such contacts. Against 47 published barriers of cleanly laid contacts on III–V crystals, nearly all pure metals and two on an antimony-covered face, it was 0.30 eV off (root mean square), and 0.19 eV too low on average. The difference between two contacts on one crystal was 0.22 eV off, which is worse than the 0.17 eV of predicting none, though the difference between two semiconductors under one metal did beat that. These compounds, the ordered alloys and interface energies are unchecked. So these values are this method's, and aren't known to be a real contact's.", "properties": {}}, "notes": ["every interface is clean and at 0 K; the search lets the outer 3 to 4 Å of each crystal mix, which for a reactive metal can take up most or all of the contact, as that may be only 11 Å thick", "the search is short and can miss the lowest arrangement, and the barriers have no image lowering or band bending", "the k-mesh is shifted to leave out the zone's centre, so states at a band's very edge aren't sampled; a negative barrier means that the Fermi level lies in the band, and its size is rough", "VASP supplied the band edges' small steps from the k-mesh to the true extrema, and the spin–orbit shift", "the comparison with measurements above has no II–VI crystal; in a separate one, electron barriers on ZnS, ZnTe and CdTe were nearly 0.4 eV too low"], "caution": "Some of these results are doubtful; see the notes after them.", "electron_barrier_eV": 0.08, "hole_barrier_eV": 2.09, "hse06_band_gap_eV": 2.16, "interface_energy_J_per_m2": -0.82, "interface_energy_with_no_reservoir_J_per_m2": -0.14, "values_are": "means over the cells", "cells_without_a_result": 0, "barrier_standard_error_eV": 0.18, "barrier_standard_error_is": "from the difference between a cell's two interfaces", "chemical_potentials_against_the_elements_eV": {"Cd": -0.81, "S": -0.81, "Ti": -0.16, "Cu": -0.12}, "cells": [{"contact_face": "(001)", "contact_strains_percent": [2.8, -5.7], "area_angstrom2": 113.1, "formula": "Cd55Cu48S62Ti60", "electron_barrier_eV": 0.22, "hole_barrier_eV": 1.94, "interface_energy_J_per_m2": -0.88, "rough_electron_barriers_at_the_semiconductors_upper_and_lower_faces_from_the_field_in_its_middle_eV": [-0.03, 0.46], "depth_of_the_deepest_atom_whose_bonding_differs_from_the_bulks_angstrom": 4.2, "k_mesh": [4, 2, 1], "largest_force_eV_per_angstrom": 0.039, "relaxation_settled": true, "thickest_mixed_layer_angstrom": 0.0, "contact_atoms": 108, "contact_atoms_over_3.6_angstrom_from_the_semiconductors": 66, "structure_from_the_learned_potential": {"lattice_angstrom": [[0.0, 6.778, 0.0], [-16.681, 0.0, 0.0], [6.125, -3.045, 39.299]], "species": ["Cu", "Cu", "Cu", "Cu", "Cu", "Cu", "Cu", "Cu", "Cu", "Cu", "Cu", "Cu", "Ti", "Ti", "Ti", "Ti", "Ti", "Ti", "Ti", "Ti", "Ti", "Ti", "Ti", "Ti", "Ti", "Ti", "Ti", "Ti", "Ti", "Ti", "Ti", "Ti", "Ti", "Ti", "Ti", "Ti", "S", "S", "S", "S", "S", "S", "S", "S", "S", "Cd", "Cd", "Cd", "Cd", "Cd", "S", "S", "Cd", "Cd", "Cd", "S", "S", "Cd", "S", "S", "S", "Cd", "S", "Cd", "Cd", "Cd", "Cd", "S", "Cd", "S", "Cd", "S", "Cd", "S", "Cd", "S", "Cd", "S", "Cd", "S", "Cd", "S", "Cd", "S", "Cd", "S", "Cd", "S", "Cd", "S", "Cd", "S", "Cd", "S", "Cd", "S", "Cd", "S", "Cd", "S", "Cd", "S", "Cd", "S", "Cd", "S", "Cd", "S", "Cd", "S", "Cd", "S", "Cd", "S", "Cd", "S", "Cd", "S", "Cd", "S", "Cd", "S", "Cd", "S", "Cd", "S", "Cd", "S", "Cd", "S", "Cd", "Cd", "Cd", "S", "S", "Cd", "S", "S", "Cd", "Cd", "Cd", "Cd", "Cd", "Cd", "S", "S", "S", "S", "S", "S", "S", "S", "S", "Ti", "Ti", "Ti", "Ti", "Ti", "Ti", "Ti", "Ti", "Ti", "Ti", "Ti", "Ti", "Ti", "Ti", "Ti", "Ti", "Ti", "Ti", "Ti", "Ti", "Ti", "Ti", "Ti", "Ti", "Cu", "Cu", "Cu", "Cu", "Cu", "Cu", "Cu", "Cu", "Cu", "Cu", "Cu", "Cu", "Cu", "Cu", "Cu", "Cu", "Cu", "Cu", "Cu", "Cu", "Cu", "Cu", "Cu", "Cu", "Ti", "Ti", "Ti", "Ti", "Ti", "Ti", "Ti", "Ti", "Ti", "Ti", "Ti", "Ti", "Cu", "Cu", "Cu", "Cu", "Cu", "Cu", "Cu", "Cu", "Cu", "Cu", "Cu", "Cu"], "cartesian_positions_angstrom": [[-3.989, 1.554, -17.767], [-1.235, 2.679, -17.747], [-15.15, 3.741, -17.744], [-16.444, 6.508, -17.748], [-5.313, 4.294, -17.76], [-2.521, 5.395, -17.748], [-6.795, 0.407, -17.741], [-13.69, 0.828, -17.715], [-12.343, 4.798, -17.704], [-8.135, 3.176, -17.722], [-10.997, 2.014, -17.703], [-9.503, 5.961, -17.714], [-4.639, 6.303, -16.394], [-15.822, 1.744, -16.362], [-1.881, 0.646, -16.368], [-11.628, 0.0, -16.272], [-7.404, 5.16, -16.284], [-8.854, 1.206, -16.282], [-13.075, 2.841, -16.253], [-14.45, 5.63, -16.237], [-10.238, 3.988, -16.256], [-6.016, 2.379, -16.264], [-0.517, 4.591, -16.203], [-3.256, 3.464, -16.215], [-13.724, 0.835, -14.643], [-6.736, 0.397, -14.667], [-10.954, 2.01, -14.567], [-9.52, 5.979, -14.577], [-12.361, 4.794, -14.536], [-8.113, 3.196, -14.556], [-3.975, 1.355, -14.545], [-2.584, 5.559, -14.532], [-16.48, 6.713, -14.5], [-5.27, 4.432, -14.528], [-1.212, 2.498, -14.486], [-15.212, 3.588, -14.458], [-14.443, 5.665, -13.634], [-0.549, 4.635, -13.628], [-6.021, 2.355, -13.651], [-11.621, 0.008, -13.612], [-8.84, 1.2, -13.614], [-3.27, 3.448, -13.608], [-7.351, 5.215, -13.606], [-10.231, 3.995, -13.588], [-13.115, 2.782, -13.556], [-1.793, 0.566, -12.32], [-15.886, 1.765, -11.974], [-4.626, 0.046, -11.908], [-12.346, 5.935, -10.889], [-8.337, 1.831, -10.796], [-14.739, 0.071, -10.37], [-6.621, 6.713, -10.36], [-15.513, 4.379, -10.329], [-7.374, 4.269, -10.275], [-11.39, 3.518, -10.182], [-10.714, 1.079, -10.154], [-2.698, 0.958, -10.041], [-1.213, 2.994, -9.953], [-2.039, 4.173, -7.832], [-14.559, 4.169, -7.863], [-10.38, 4.285, -7.822], [-10.434, 0.06, -7.802], [-6.227, 4.124, -7.832], [-14.591, 6.755, -7.774], [-2.097, 6.701, -7.774], [-6.234, 6.674, -7.774], [-8.307, 3.399, -6.617], [-8.32, 0.834, -6.636], [-4.158, 3.352, -6.626], [-4.186, 0.8, -6.607], [-16.607, 3.402, -6.591], [-16.694, 0.83, -6.644], [-12.445, 3.429, -6.624], [-12.538, 0.866, -6.607], [-4.17, 0.003, -4.214], [-4.17, 4.226, -4.214], [-16.681, 0.003, -4.214], [-16.681, 4.226, -4.214], [-12.511, 0.003, -4.214], [-12.511, 4.226, -4.214], [-8.341, 0.003, -4.214], [-8.341, 4.226, -4.214], [-6.256, 3.392, -3.01], [-6.256, 0.837, -3.01], [-2.085, 3.392, -3.01], [-2.085, 0.837, -3.01], [-14.596, 3.392, -3.01], [-14.596, 0.837, -3.01], [-10.426, 3.392, -3.01], [-10.426, 0.837, -3.01], [-2.085, 0.003, -0.602], [-2.085, 4.226, -0.602], [-14.596, 0.003, -0.602], [-14.596, 4.226, -0.602], [-10.426, 0.003, -0.602], [-10.426, 4.226, -0.602], [-6.256, 0.003, -0.602], [-6.256, 4.226, -0.602], [-4.17, 3.392, 0.602], [-4.17, 0.837, 0.602], [-16.681, 3.392, 0.602], [-16.681, 0.837, 0.602], [-12.511, 3.392, 0.602], [-12.511, 0.837, 0.602], [-8.341, 3.392, 0.602], [-8.341, 0.837, 0.602], [-16.681, 0.003, 3.01], [-16.681, 4.226, 3.01], [-12.511, 0.003, 3.01], [-12.511, 4.226, 3.01], [-8.341, 0.003, 3.01], [-8.341, 4.226, 3.01], [-4.17, 0.003, 3.01], [-4.17, 4.226, 3.01], [-2.085, 3.392, 4.214], [-2.085, 0.837, 4.214], [-14.596, 3.392, 4.214], [-14.596, 0.837, 4.214], [-10.426, 3.392, 4.214], [-10.426, 0.837, 4.214], [-6.256, 3.392, 4.214], [-6.256, 0.837, 4.214], [-14.5, 0.075, 6.672], [-14.606, 4.258, 6.643], [-10.454, 0.067, 6.663], [-10.499, 4.273, 6.629], [-6.262, -0.044, 6.55], [-6.251, 4.18, 6.638], [-2.155, 0.022, 6.614], [-2.181, 4.228, 6.543], [-8.413, 3.129, 7.256], [-4.202, 3.281, 7.867], [-16.728, 3.423, 7.815], [-16.685, 0.864, 7.834], [-4.265, 0.698, 7.928], [-12.572, 3.532, 8.033], [-12.411, 0.897, 8.045], [-8.284, 0.781, 8.0], [-0.139, 5.716, 9.5], [-6.272, 1.266, 9.65], [-2.211, 3.728, 9.782], [-11.532, 1.609, 10.46], [-5.131, 3.652, 10.639], [-12.462, 4.405, 10.676], [-8.351, 2.588, 11.935], [-9.836, 5.389, 11.983], [-6.899, 6.543, 11.993], [-15.142, 3.351, 12.074], [-13.756, 0.526, 12.082], [-1.285, 2.121, 12.087], [-4.077, 0.895, 12.094], [-16.595, 6.108, 12.114], [-2.738, 4.882, 12.187], [-6.168, 1.893, 12.772], [-10.461, 3.296, 12.893], [-9.022, 0.596, 12.934], [-7.664, 4.584, 12.935], [-4.888, 5.608, 12.965], [-11.756, 6.375, 12.983], [-15.857, 1.332, 13.03], [-13.048, 2.562, 13.037], [-2.015, 0.122, 13.072], [-14.465, 5.31, 13.081], [-0.596, 4.108, 13.11], [-3.393, 2.878, 13.139], [-8.295, 2.601, 14.609], [-6.919, 6.596, 14.614], [-9.711, 5.41, 14.633], [-4.181, 0.902, 14.7], [-13.775, 0.502, 14.72], [-15.168, 3.307, 14.742], [-1.299, 2.103, 14.772], [-2.755, 4.897, 14.779], [-16.588, 6.109, 14.783], [-5.563, 3.709, 14.768], [-11.031, 1.52, 14.803], [-12.406, 4.412, 14.822], [-7.666, 4.623, 16.116], [-8.923, 0.622, 16.121], [-4.881, 5.728, 16.17], [-2.067, 0.129, 16.184], [-3.416, 2.874, 16.19], [-15.849, 1.307, 16.187], [-0.628, 4.106, 16.198], [-14.512, 5.294, 16.198], [-6.227, 1.726, 16.183], [-10.294, 3.5, 16.202], [-11.736, 6.362, 16.225], [-13.124, 2.431, 16.228], [-13.791, 0.449, 17.48], [-12.41, 4.386, 17.5], [-11.02, 1.545, 17.481], [-16.643, 6.11, 17.464], [-15.216, 3.295, 17.469], [-4.148, 0.913, 17.467], [-2.778, 4.91, 17.468], [-1.296, 2.09, 17.471], [-6.91, 6.544, 17.445], [-5.529, 3.732, 17.458], [-9.692, 5.501, 17.443], [-8.243, 2.613, 17.404], [-15.904, 1.29, 18.859], [-14.532, 5.248, 18.869], [-13.119, 2.42, 18.889], [-2.052, 0.125, 18.882], [-0.656, 4.104, 18.869], [-6.197, 1.754, 18.889], [-4.853, 5.725, 18.896], [-3.413, 2.908, 18.885], [-8.96, 0.67, 18.848], [-7.597, 4.591, 18.858], [-11.742, 6.356, 18.896], [-10.325, 3.517, 18.874], [-13.838, 0.445, 20.259], [-12.424, 4.38, 20.294], [-11.023, 1.544, 20.263], [-16.635, 6.09, 20.257], [-15.221, 3.27, 20.265], [-4.118, 0.932, 20.317], [-2.777, 4.932, 20.292], [-1.278, 2.103, 20.29], [-6.957, 6.569, 20.313], [-5.483, 3.726, 20.303], [-9.663, 5.483, 20.284], [-8.245, 2.618, 20.28]]}, "structure_relaxed_in_r2scan": {"lattice_angstrom": [[0.0, 6.778, 0.0], [-16.681, 0.0, 0.0], [6.143, -3.034, 39.3]], "species": ["Cu", "Cu", "Cu", "Cu", "Cu", "Cu", "Cu", "Cu", "Cu", "Cu", "Cu", "Cu", "Ti", "Ti", "Ti", "Ti", "Ti", "Ti", "Ti", "Ti", "Ti", "Ti", "Ti", "Ti", "Ti", "Ti", "Ti", "Ti", "Ti", "Ti", "Ti", "Ti", "Ti", "Ti", "Ti", "Ti", "S", "S", "S", "S", "S", "S", "S", "S", "S", "Cd", "Cd", "Cd", "Cd", "Cd", "S", "S", "Cd", "Cd", "Cd", "S", "S", "Cd", "S", "S", "S", "Cd", "S", "Cd", "Cd", "Cd", "Cd", "S", "Cd", "S", "Cd", "S", "Cd", "S", "Cd", "S", "Cd", "S", "Cd", "S", "Cd", "S", "Cd", "S", "Cd", "S", "Cd", "S", "Cd", "S", "Cd", "S", "Cd", "S", "Cd", "S", "Cd", "S", "Cd", "S", "Cd", "S", "Cd", "S", "Cd", "S", "Cd", "S", "Cd", "S", "Cd", "S", "Cd", "S", "Cd", "S", "Cd", "S", "Cd", "S", "Cd", "S", "Cd", "S", "Cd", "S", "Cd", "S", "Cd", "S", "Cd", "Cd", "Cd", "S", "S", "Cd", "S", "S", "Cd", "Cd", "Cd", "Cd", "Cd", "Cd", "S", "S", "S", "S", "S", "S", "S", "S", "S", "Ti", "Ti", "Ti", "Ti", "Ti", "Ti", "Ti", "Ti", "Ti", "Ti", "Ti", "Ti", "Ti", "Ti", "Ti", "Ti", "Ti", "Ti", "Ti", "Ti", "Ti", "Ti", "Ti", "Ti", "Cu", "Cu", "Cu", "Cu", "Cu", "Cu", "Cu", "Cu", "Cu", "Cu", "Cu", "Cu", "Cu", "Cu", "Cu", "Cu", "Cu", "Cu", "Cu", "Cu", "Cu", "Cu", "Cu", "Cu", "Ti", "Ti", "Ti", "Ti", "Ti", "Ti", "Ti", "Ti", "Ti", "Ti", "Ti", "Ti", "Cu", "Cu", "Cu", "Cu", "Cu", "Cu", "Cu", "Cu", "Cu", "Cu", "Cu", "Cu"], "cartesian_positions_angstrom": [[-3.787, 1.425, -17.779], [-1.234, 2.637, -17.757], [-15.381, 3.815, -17.778], [-16.275, 6.418, -17.771], [-5.353, 4.286, -17.777], [-2.787, 5.488, -17.777], [-6.986, 0.446, -17.746], [-13.715, 0.837, -17.724], [-12.142, 4.721, -17.729], [-7.965, 3.066, -17.749], [-11.17, 2.085, -17.73], [-9.542, 5.956, -17.723], [-4.749, 6.31, -16.414], [-15.835, 1.729, -16.399], [-1.841, 0.588, -16.363], [-11.647, 0.006, -16.292], [-7.454, 5.127, -16.304], [-8.931, 1.215, -16.294], [-13.119, 2.872, -16.273], [-14.397, 5.585, -16.26], [-10.191, 3.95, -16.263], [-5.98, 2.341, -16.292], [-0.602, 4.613, -16.217], [-3.271, 3.46, -16.244], [-13.757, 0.845, -14.662], [-6.77, 0.372, -14.694], [-10.98, 2.009, -14.54], [-9.545, 5.965, -14.559], [-12.355, 4.781, -14.531], [-8.118, 3.165, -14.542], [-3.976, 1.321, -14.593], [-2.653, 5.547, -14.513], [-16.496, 6.7, -14.504], [-5.297, 4.398, -14.546], [-1.203, 2.477, -14.51], [-15.224, 3.595, -14.522], [-14.462, 5.671, -13.627], [-0.572, 4.617, -13.613], [-6.009, 2.291, -13.626], [-11.653, 0.003, -13.56], [-8.856, 1.181, -13.551], [-3.281, 3.397, -13.6], [-7.348, 5.19, -13.585], [-10.232, 3.978, -13.526], [-13.17, 2.786, -13.509], [-1.834, 0.575, -12.325], [-15.938, 1.769, -12.027], [-4.641, -0.126, -12.031], [-12.39, 5.934, -10.855], [-8.318, 1.775, -10.793], [-14.762, 0.105, -10.366], [-6.583, 6.645, -10.392], [-15.376, 4.358, -10.324], [-7.309, 4.189, -10.227], [-11.449, 3.491, -10.171], [-10.73, 1.058, -10.167], [-2.7, 1.083, -10.029], [-1.089, 2.988, -9.928], [-1.994, 4.222, -7.852], [-14.528, 4.212, -7.819], [-10.35, 4.285, -7.84], [-10.413, 0.061, -7.813], [-6.199, 4.162, -7.79], [-14.577, 6.797, -7.784], [-2.068, 6.751, -7.833], [-6.193, 6.713, -7.809], [-8.292, 3.392, -6.618], [-8.295, 0.835, -6.639], [-4.102, 3.362, -6.644], [-4.15, 0.816, -6.602], [-16.593, 3.42, -6.592], [-16.68, 0.857, -6.632], [-12.407, 3.438, -6.625], [-12.511, 0.879, -6.6], [-4.17, 0.003, -4.214], [-4.17, 4.226, -4.214], [-16.681, 0.003, -4.214], [-16.681, 4.226, -4.214], [-12.511, 0.003, -4.214], [-12.511, 4.226, -4.214], [-8.341, 0.003, -4.214], [-8.341, 4.226, -4.214], [-6.256, 3.392, -3.01], [-6.256, 0.837, -3.01], [-2.085, 3.392, -3.01], [-2.085, 0.837, -3.01], [-14.596, 3.392, -3.01], [-14.596, 0.837, -3.01], [-10.426, 3.392, -3.01], [-10.426, 0.837, -3.01], [-2.085, 0.003, -0.602], [-2.085, 4.226, -0.602], [-14.596, 0.003, -0.602], [-14.596, 4.226, -0.602], [-10.426, 0.003, -0.602], [-10.426, 4.226, -0.602], [-6.256, 0.003, -0.602], [-6.256, 4.226, -0.602], [-4.17, 3.392, 0.602], [-4.17, 0.837, 0.602], [-16.681, 3.392, 0.602], [-16.681, 0.837, 0.602], [-12.511, 3.392, 0.602], [-12.511, 0.837, 0.602], [-8.341, 3.392, 0.602], [-8.341, 0.837, 0.602], [-16.681, 0.003, 3.01], [-16.681, 4.226, 3.01], [-12.511, 0.003, 3.01], [-12.511, 4.226, 3.01], [-8.341, 0.003, 3.01], [-8.341, 4.226, 3.01], [-4.17, 0.003, 3.01], [-4.17, 4.226, 3.01], [-2.085, 3.392, 4.214], [-2.085, 0.837, 4.214], [-14.596, 3.392, 4.214], [-14.596, 0.837, 4.214], [-10.426, 3.392, 4.214], [-10.426, 0.837, 4.214], [-6.256, 3.392, 4.214], [-6.256, 0.837, 4.214], [-14.485, 0.118, 6.689], [-14.594, 4.302, 6.592], [-10.479, 0.084, 6.681], [-10.489, 4.292, 6.617], [-6.236, -0.025, 6.566], [-6.25, 4.196, 6.633], [-2.137, 0.016, 6.622], [-2.153, 4.223, 6.538], [-8.412, 3.158, 7.277], [-4.19, 3.283, 7.876], [-16.673, 3.395, 7.754], [-16.678, 0.843, 7.872], [-4.236, 0.693, 7.922], [-12.592, 3.667, 8.094], [-12.42, 0.986, 8.028], [-8.287, 0.785, 7.963], [0.013, 5.604, 9.466], [-6.336, 1.387, 9.66], [-2.168, 3.665, 9.769], [-11.557, 1.706, 10.476], [-5.135, 3.704, 10.626], [-12.496, 4.466, 10.725], [-8.346, 2.627, 11.93], [-9.885, 5.444, 11.963], [-6.922, 6.547, 11.982], [-15.115, 3.311, 12.031], [-13.722, 0.464, 12.082], [-1.286, 2.107, 11.998], [-4.088, 0.925, 12.099], [-16.579, 6.074, 12.045], [-2.77, 4.886, 12.167], [-6.166, 1.935, 12.778], [-10.45, 3.322, 12.949], [-9.058, 0.646, 12.984], [-7.658, 4.6, 13.001], [-4.915, 5.627, 12.981], [-11.756, 6.357, 13.098], [-15.869, 1.303, 13.033], [-13.044, 2.511, 13.07], [-1.986, 0.117, 13.078], [-14.442, 5.259, 13.103], [-0.611, 4.086, 13.08], [-3.393, 2.875, 13.164], [-8.254, 2.597, 14.664], [-6.975, 6.668, 14.665], [-9.688, 5.423, 14.7], [-4.099, 0.855, 14.736], [-13.8, 0.48, 14.773], [-15.248, 3.292, 14.753], [-1.299, 2.09, 14.812], [-2.809, 4.938, 14.787], [-16.514, 6.039, 14.809], [-5.553, 3.708, 14.824], [-11.1, 1.565, 14.85], [-12.336, 4.339, 14.876], [-7.625, 4.636, 16.166], [-9.126, 0.723, 16.19], [-5.073, 5.814, 16.22], [-1.838, 0.026, 16.219], [-3.412, 2.887, 16.199], [-15.886, 1.278, 16.218], [-0.842, 4.171, 16.22], [-14.327, 5.164, 16.228], [-5.982, 1.652, 16.242], [-10.094, 3.412, 16.261], [-11.742, 6.35, 16.241], [-13.362, 2.505, 16.271], [-13.816, 0.425, 17.477], [-12.154, 4.266, 17.507], [-11.307, 1.651, 17.493], [-16.389, 5.974, 17.473], [-15.495, 3.363, 17.462], [-3.873, 0.823, 17.463], [-3.008, 4.998, 17.456], [-1.314, 2.088, 17.473], [-7.147, 6.673, 17.46], [-5.498, 3.742, 17.477], [-9.684, 5.493, 17.461], [-7.987, 2.538, 17.422], [-15.912, 1.268, 18.874], [-14.367, 5.151, 18.874], [-13.307, 2.481, 18.892], [-1.885, 0.042, 18.888], [-0.822, 4.154, 18.878], [-6.034, 1.701, 18.897], [-4.993, 5.804, 18.896], [-3.408, 2.913, 18.89], [-9.125, 0.759, 18.864], [-7.585, 4.606, 18.876], [-11.75, 6.35, 18.892], [-10.154, 3.432, 18.892], [-13.838, 0.423, 20.286], [-12.167, 4.269, 20.294], [-11.316, 1.652, 20.294], [-16.379, 5.962, 20.283], [-15.49, 3.358, 20.27], [-3.872, 0.844, 20.326], [-2.991, 5.006, 20.311], [-1.305, 2.099, 20.309], [-7.175, 6.68, 20.331], [-5.485, 3.749, 20.314], [-9.666, 5.483, 20.279], [-8.001, 2.527, 20.315]]}}, {"contact_face": "(001)", "contact_strains_percent": [2.5, -5.4], "area_angstrom2": 113.1, "formula": "Cd55Cu49S62Ti60", "electron_barrier_eV": -0.06, "hole_barrier_eV": 2.23, "interface_energy_J_per_m2": -0.76, "rough_electron_barriers_at_the_semiconductors_upper_and_lower_faces_from_the_field_in_its_middle_eV": [0.19, -0.32], "depth_of_the_deepest_atom_whose_bonding_differs_from_the_bulks_angstrom": 4.9, "k_mesh": [4, 2, 1], "largest_force_eV_per_angstrom": 0.118, "relaxation_settled": true, "thickest_mixed_layer_angstrom": 1.3, "contact_atoms": 109, "contact_atoms_over_3.6_angstrom_from_the_semiconductors": 69, "structure_from_the_learned_potential": {"lattice_angstrom": [[8.341, 0.0, 0.0], [0.0, 13.555, 0.0], [-0.374, -3.636, 39.428]], "species": ["Cu", "Cu", "Cu", "Cu", "Cu", "Cu", "Cu", "Cu", "Cu", "Cu", "Cu", "Cu", "Ti", "Ti", "Ti", "Ti", "Ti", "Ti", "Ti", "Ti", "Ti", "Ti", "Ti", "Ti", "Ti", "Ti", "Ti", "Ti", "Ti", "Ti", "Ti", "Ti", "Ti", "Ti", "Ti", "Ti", "S", "S", "S", "S", "S", "S", "S", "Cd", "Cd", "Cd", "Cu", "S", "Cd", "Cd", "Cd", "S", "S", "S", "Cd", "S", "S", "Cd", "Cd", "Cd", "Cd", "Cd", "S", "S", "S", "S", "Cd", "Cd", "Cd", "S", "Cd", "S", "Cd", "S", "Cd", "S", "Cd", "S", "Cd", "S", "Cd", "S", "Cd", "S", "Cd", "S", "Cd", "S", "Cd", "S", "Cd", "S", "Cd", "S", "Cd", "S", "Cd", "S", "Cd", "S", "Cd", "S", "Cd", "S", "Cd", "S", "Cd", "S", "Cd", "S", "Cd", "S", "Cd", "S", "Cd", "S", "Cd", "S", "Cd", "S", "Cd", "S", "Cd", "S", "Cd", "S", "Cd", "S", "Cd", "S", "Cd", "S", "Cd", "S", "S", "Cd", "Cd", "S", "S", "Cd", "Cd", "Cd", "Cd", "Cd", "Cd", "S", "S", "S", "S", "S", "S", "S", "S", "S", "Ti", "Ti", "Ti", "Ti", "Ti", "Ti", "Ti", "Ti", "Ti", "Ti", "Ti", "Ti", "Ti", "Ti", "Ti", "Ti", "Ti", "Ti", "Ti", "Ti", "Ti", "Ti", "Ti", "Ti", "Cu", "Cu", "Cu", "Cu", "Cu", "Cu", "Cu", "Cu", "Cu", "Cu", "Cu", "Cu", "Cu", "Cu", "Cu", "Cu", "Cu", "Cu", "Cu", "Cu", "Cu", "Cu", "Cu", "Cu", "Ti", "Ti", "Ti", "Ti", "Ti", "Ti", "Ti", "Ti", "Ti", "Ti", "Ti", "Ti", "Cu", "Cu", "Cu", "Cu", "Cu", "Cu", "Cu", "Cu", "Cu", "Cu", "Cu", "Cu"], "cartesian_positions_angstrom": [[3.428, 7.841, -18.356], [1.325, 9.563, -18.303], [1.3, 5.062, -18.293], [5.513, 4.98, -18.294], [3.427, 3.25, -18.234], [3.416, 12.368, -18.255], [5.529, 9.564, -18.275], [7.589, 7.822, -18.275], [1.31, 0.577, -18.185], [5.48, 0.516, -18.201], [7.54, 12.34, -18.219], [7.545, 3.278, -18.186], [3.435, 5.389, -16.937], [3.431, 9.911, -16.897], [1.306, 11.97, -16.856], [1.373, 7.471, -16.891], [5.488, 7.463, -16.848], [3.435, 0.873, -16.711], [1.331, 3.014, -16.779], [7.552, 5.356, -16.729], [7.595, 9.87, -16.73], [7.512, 0.87, -16.694], [5.465, 12.014, -16.656], [5.465, 3.015, -16.584], [1.311, 0.755, -15.186], [7.646, 7.584, -15.111], [1.479, 5.399, -15.065], [1.511, 9.648, -15.053], [5.402, 9.717, -15.042], [3.433, 7.562, -15.038], [3.18, 12.038, -14.969], [7.675, 12.06, -14.947], [7.728, 3.104, -14.88], [3.237, 3.107, -14.884], [5.33, 5.337, -14.909], [5.45, 0.768, -14.843], [7.625, 5.435, -14.138], [7.627, 9.737, -14.132], [5.417, 11.979, -14.094], [7.686, 0.794, -13.986], [5.484, 3.064, -14.002], [3.236, 0.778, -13.886], [3.264, 5.374, -13.454], [3.364, 9.747, -12.893], [5.314, 7.671, -12.755], [1.057, 11.268, -12.643], [2.313, 7.341, -12.638], [0.033, 3.913, -11.471], [3.97, 13.206, -11.321], [0.065, 6.369, -11.072], [8.047, 12.935, -11.028], [4.303, 10.804, -10.795], [2.135, 7.588, -10.37], [6.384, 7.673, -10.43], [6.855, 10.255, -10.315], [6.046, 0.682, -10.207], [1.892, 0.595, -10.205], [1.744, 10.147, -10.071], [6.637, 3.063, -9.96], [1.685, 3.03, -9.88], [2.121, 6.793, -7.914], [6.22, 6.857, -7.965], [6.223, 4.261, -7.846], [6.339, 10.899, -7.81], [2.117, 4.215, -7.782], [2.057, 10.909, -7.693], [6.213, 13.41, -7.718], [2.035, 13.434, -7.72], [4.228, 10.139, -6.613], [4.181, 7.576, -6.668], [4.198, 3.338, -6.573], [4.135, 0.802, -6.634], [-0.014, 10.045, -6.519], [-0.002, 7.503, -6.692], [-0.027, 3.421, -6.58], [-0.052, 0.857, -6.643], [0.0, 0.003, -4.214], [0.0, 11.004, -4.214], [0.0, 6.781, -4.214], [0.0, 4.226, -4.214], [4.17, 0.003, -4.214], [4.17, 11.004, -4.214], [4.17, 6.781, -4.214], [4.17, 4.226, -4.214], [6.256, 10.169, -3.01], [6.256, 7.615, -3.01], [6.256, 3.392, -3.01], [6.256, 0.837, -3.01], [2.085, 10.169, -3.01], [2.085, 7.615, -3.01], [2.085, 3.392, -3.01], [2.085, 0.837, -3.01], [2.085, 0.003, -0.602], [2.085, 11.004, -0.602], [2.085, 6.781, -0.602], [2.085, 4.226, -0.602], [6.256, 0.003, -0.602], [6.256, 11.004, -0.602], [6.256, 6.781, -0.602], [6.256, 4.226, -0.602], [0.0, 10.169, 0.602], [0.0, 7.615, 0.602], [0.0, 3.392, 0.602], [0.0, 0.837, 0.602], [4.17, 10.169, 0.602], [4.17, 7.615, 0.602], [4.17, 3.392, 0.602], [4.17, 0.837, 0.602], [4.17, 0.003, 3.01], [4.17, 11.004, 3.01], [4.17, 6.781, 3.01], [4.17, 4.226, 3.01], [0.0, 0.003, 3.01], [0.0, 11.004, 3.01], [0.0, 6.781, 3.01], [0.0, 4.226, 3.01], [2.085, 10.169, 4.214], [2.085, 7.615, 4.214], [2.085, 3.392, 4.214], [2.085, 0.837, 4.214], [6.256, 10.169, 4.214], [6.256, 7.615, 4.214], [6.256, 3.392, 4.214], [6.256, 0.837, 4.214], [6.288, 0.065, 6.677], [6.184, 11.044, 6.524], [6.312, 6.767, 6.557], [6.421, 4.188, 6.75], [2.136, 0.069, 6.658], [1.952, 11.035, 6.581], [1.944, 6.753, 6.602], [2.089, 4.191, 6.698], [4.254, 3.078, 7.326], [4.109, 7.704, 7.526], [8.292, 7.645, 7.931], [0.141, 3.276, 8.118], [-0.06, 10.261, 7.95], [0.062, 0.742, 8.069], [4.203, 0.73, 7.973], [4.031, 10.293, 7.77], [6.074, 11.029, 9.54], [4.799, 6.657, 9.602], [7.508, 6.516, 10.108], [0.632, 12.388, 9.888], [3.148, 10.979, 10.382], [0.626, 4.372, 10.634], [2.85, 1.646, 11.636], [5.164, 3.893, 11.645], [7.315, 1.566, 11.702], [3.044, 6.234, 11.727], [0.96, 8.492, 11.724], [5.131, 8.542, 11.808], [7.241, 10.765, 11.966], [5.048, 12.919, 11.812], [2.816, 3.952, 12.39], [5.335, 6.176, 12.418], [7.429, 3.892, 12.484], [1.134, 10.762, 12.649], [5.083, 1.655, 12.55], [0.829, 6.182, 12.57], [7.295, 12.977, 12.767], [2.837, 12.993, 12.712], [5.013, 10.721, 12.776], [7.238, 8.519, 12.774], [3.036, 8.442, 12.749], [0.929, 1.594, 12.917], [5.116, 3.903, 14.23], [3.078, 6.179, 14.289], [3.063, 1.792, 14.385], [5.064, 12.925, 14.402], [7.227, 10.792, 14.486], [7.137, 1.763, 14.415], [0.969, 8.36, 14.412], [5.128, 8.331, 14.42], [7.211, 6.215, 14.415], [0.948, 3.875, 14.474], [3.014, 10.798, 14.558], [0.951, 12.867, 14.598], [5.098, 1.426, 15.887], [3.04, 8.627, 15.877], [5.122, 5.899, 15.876], [5.125, 10.427, 15.925], [7.217, 8.683, 15.883], [0.99, 5.986, 15.862], [7.176, 4.153, 15.883], [0.94, 1.478, 15.88], [7.16, 13.232, 15.926], [3.067, 4.192, 15.871], [3.039, 13.281, 15.96], [0.943, 10.407, 15.982], [7.201, 10.984, 17.156], [3.029, 10.985, 17.169], [0.932, 12.694, 17.187], [7.195, 1.938, 17.115], [5.105, 12.66, 17.122], [3.024, 1.97, 17.112], [0.95, 3.696, 17.117], [7.216, 6.453, 17.093], [5.12, 3.632, 17.066], [3.057, 6.45, 17.091], [0.947, 8.174, 17.136], [5.132, 8.151, 17.107], [0.934, 10.563, 18.595], [5.12, 10.55, 18.571], [3.04, 13.107, 18.574], [0.935, 1.524, 18.505], [7.176, 13.101, 18.585], [5.118, 1.504, 18.507], [3.057, 4.088, 18.496], [0.955, 6.054, 18.515], [7.192, 4.074, 18.52], [5.138, 6.042, 18.527], [3.045, 8.597, 18.515], [7.193, 8.586, 18.542], [7.193, 10.97, 20.006], [3.026, 10.965, 19.979], [0.934, 12.711, 19.973], [7.197, 1.945, 19.949], [5.118, 12.644, 20.02], [3.035, 1.937, 19.898], [0.954, 3.655, 19.889], [7.22, 6.475, 19.955], [5.133, 3.615, 19.934], [3.046, 6.484, 19.911], [0.946, 8.195, 19.94], [5.111, 8.163, 19.986]]}, "structure_relaxed_in_r2scan": {"lattice_angstrom": [[8.341, 0.0, 0.0], [0.0, 13.555, 0.0], [-0.351, -3.785, 39.368]], "species": ["Cu", "Cu", "Cu", "Cu", "Cu", "Cu", "Cu", "Cu", "Cu", "Cu", "Cu", "Cu", "Ti", "Ti", "Ti", "Ti", "Ti", "Ti", "Ti", "Ti", "Ti", "Ti", "Ti", "Ti", "Ti", "Ti", "Ti", "Ti", "Ti", "Ti", "Ti", "Ti", "Ti", "Ti", "Ti", "Ti", "S", "S", "S", "S", "S", "S", "S", "Cd", "Cd", "Cd", "Cu", "S", "Cd", "Cd", "Cd", "S", "S", "S", "Cd", "S", "S", "Cd", "Cd", "Cd", "Cd", "Cd", "S", "S", "S", "S", "Cd", "Cd", "Cd", "S", "Cd", "S", "Cd", "S", "Cd", "S", "Cd", "S", "Cd", "S", "Cd", "S", "Cd", "S", "Cd", "S", "Cd", "S", "Cd", "S", "Cd", "S", "Cd", "S", "Cd", "S", "Cd", "S", "Cd", "S", "Cd", "S", "Cd", "S", "Cd", "S", "Cd", "S", "Cd", "S", "Cd", "S", "Cd", "S", "Cd", "S", "Cd", "S", "Cd", "S", "Cd", "S", "Cd", "S", "Cd", "S", "Cd", "S", "Cd", "S", "Cd", "S", "Cd", "S", "S", "Cd", "Cd", "S", "S", "Cd", "Cd", "Cd", "Cd", "Cd", "Cd", "S", "S", "S", "S", "S", "S", "S", "S", "S", "Ti", "Ti", "Ti", "Ti", "Ti", "Ti", "Ti", "Ti", "Ti", "Ti", "Ti", "Ti", "Ti", "Ti", "Ti", "Ti", "Ti", "Ti", "Ti", "Ti", "Ti", "Ti", "Ti", "Ti", "Cu", "Cu", "Cu", "Cu", "Cu", "Cu", "Cu", "Cu", "Cu", "Cu", "Cu", "Cu", "Cu", "Cu", "Cu", "Cu", "Cu", "Cu", "Cu", "Cu", "Cu", "Cu", "Cu", "Cu", "Ti", "Ti", "Ti", "Ti", "Ti", "Ti", "Ti", "Ti", "Ti", "Ti", "Ti", "Ti", "Cu", "Cu", "Cu", "Cu", "Cu", "Cu", "Cu", "Cu", "Cu", "Cu", "Cu", "Cu"], "cartesian_positions_angstrom": [[3.397, 7.915, -18.254], [1.278, 9.756, -18.215], [1.29, 5.258, -18.18], [5.459, 5.169, -18.188], [3.391, 3.378, -18.156], [3.384, 12.401, -18.155], [5.491, 9.763, -18.17], [7.554, 7.921, -18.199], [1.267, 0.735, -18.116], [5.467, 0.656, -18.17], [7.513, 12.427, -18.176], [7.516, 3.369, -18.134], [3.399, 5.476, -16.704], [3.372, 10.014, -16.784], [1.241, 12.12, -16.745], [1.332, 7.634, -16.845], [5.455, 7.606, -16.805], [3.422, 0.977, -16.747], [1.291, 3.139, -16.749], [7.526, 5.477, -16.688], [7.564, 9.995, -16.631], [7.478, 0.971, -16.644], [5.479, 12.152, -16.6], [5.447, 3.124, -16.573], [1.342, 0.881, -15.132], [7.587, 7.69, -15.052], [1.319, 5.519, -15.08], [1.451, 9.794, -14.946], [5.365, 9.845, -14.976], [3.414, 7.75, -15.005], [3.161, 12.198, -14.936], [7.694, 12.178, -14.733], [7.697, 3.217, -14.846], [3.218, 3.185, -14.861], [5.422, 5.448, -14.932], [5.38, 0.88, -14.783], [7.592, 5.543, -14.012], [7.568, 9.804, -13.991], [5.372, 12.104, -14.028], [7.682, 0.95, -13.95], [5.446, 3.181, -13.944], [3.179, 0.896, -13.646], [3.285, 5.497, -13.835], [3.324, 9.971, -12.829], [5.158, 7.768, -12.631], [0.855, 11.18, -12.304], [2.095, 7.607, -12.775], [0.097, 3.836, -11.484], [3.812, 13.129, -11.179], [0.162, 6.319, -11.128], [7.655, 13.191, -11.451], [4.48, 10.778, -10.71], [2.381, 7.274, -10.432], [6.492, 7.609, -10.436], [7.109, 10.26, -10.343], [5.84, 0.823, -10.168], [1.674, 0.452, -10.167], [1.887, 9.824, -10.074], [6.61, 3.162, -9.999], [1.69, 2.886, -9.853], [2.124, 6.737, -7.928], [6.232, 6.85, -7.992], [6.222, 4.25, -7.81], [6.42, 10.892, -7.821], [2.116, 4.148, -7.781], [2.14, 10.816, -7.716], [6.208, 13.401, -7.784], [1.992, 13.338, -7.731], [4.313, 10.123, -6.631], [4.191, 7.551, -6.671], [4.194, 3.286, -6.57], [4.106, 0.749, -6.642], [0.059, 10.039, -6.533], [0.018, 7.486, -6.693], [-0.024, 3.387, -6.579], [-0.07, 0.829, -6.631], [0.0, 0.003, -4.214], [0.0, 11.004, -4.214], [0.0, 6.781, -4.214], [0.0, 4.226, -4.214], [4.17, 0.003, -4.214], [4.17, 11.004, -4.214], [4.17, 6.781, -4.214], [4.17, 4.226, -4.214], [6.256, 10.169, -3.01], [6.256, 7.615, -3.01], [6.256, 3.392, -3.01], [6.256, 0.837, -3.01], [2.085, 10.169, -3.01], [2.085, 7.615, -3.01], [2.085, 3.392, -3.01], [2.085, 0.837, -3.01], [2.085, 0.003, -0.602], [2.085, 11.004, -0.602], [2.085, 6.781, -0.602], [2.085, 4.226, -0.602], [6.256, 0.003, -0.602], [6.256, 11.004, -0.602], [6.256, 6.781, -0.602], [6.256, 4.226, -0.602], [0.0, 10.169, 0.602], [0.0, 7.615, 0.602], [0.0, 3.392, 0.602], [0.0, 0.837, 0.602], [4.17, 10.169, 0.602], [4.17, 7.615, 0.602], [4.17, 3.392, 0.602], [4.17, 0.837, 0.602], [4.17, 0.003, 3.01], [4.17, 11.004, 3.01], [4.17, 6.781, 3.01], [4.17, 4.226, 3.01], [0.0, 0.003, 3.01], [0.0, 11.004, 3.01], [0.0, 6.781, 3.01], [0.0, 4.226, 3.01], [2.085, 10.169, 4.214], [2.085, 7.615, 4.214], [2.085, 3.392, 4.214], [2.085, 0.837, 4.214], [6.256, 10.169, 4.214], [6.256, 7.615, 4.214], [6.256, 3.392, 4.214], [6.256, 0.837, 4.214], [6.36, 0.069, 6.681], [6.215, 11.054, 6.51], [6.309, 6.843, 6.6], [6.427, 4.242, 6.712], [2.177, 0.057, 6.683], [1.976, 11.043, 6.573], [1.899, 6.811, 6.64], [2.103, 4.238, 6.676], [4.266, 3.132, 7.332], [4.08, 7.744, 7.516], [8.269, 7.694, 7.991], [0.149, 3.32, 8.118], [-0.048, 10.351, 8.023], [0.114, 0.793, 8.041], [4.265, 0.774, 7.958], [4.075, 10.335, 7.835], [6.083, 11.496, 9.492], [4.771, 6.545, 9.546], [7.454, 6.428, 10.162], [0.622, 12.477, 10.017], [3.087, 11.039, 10.361], [0.651, 4.323, 10.612], [2.842, 1.601, 11.571], [5.161, 3.869, 11.642], [7.302, 1.525, 11.659], [3.021, 6.198, 11.73], [0.966, 8.48, 11.672], [5.127, 8.52, 11.74], [7.243, 10.746, 11.948], [5.024, 12.878, 11.78], [2.794, 3.895, 12.392], [5.346, 6.157, 12.381], [7.438, 3.873, 12.478], [1.123, 10.749, 12.676], [5.076, 1.642, 12.535], [0.815, 6.156, 12.615], [7.274, 12.953, 12.779], [2.838, 12.947, 12.726], [5.001, 10.685, 12.786], [7.23, 8.473, 12.766], [3.032, 8.431, 12.752], [0.923, 1.562, 12.87], [5.101, 3.866, 14.239], [3.072, 6.173, 14.304], [3.062, 1.721, 14.388], [5.064, 12.914, 14.423], [7.22, 10.746, 14.485], [7.123, 1.726, 14.411], [0.964, 8.365, 14.415], [5.116, 8.307, 14.423], [7.164, 6.168, 14.428], [0.95, 3.863, 14.443], [3.003, 10.771, 14.566], [0.946, 12.871, 14.601], [5.096, 1.43, 15.902], [3.032, 8.577, 15.872], [5.1, 5.889, 15.889], [5.119, 10.444, 15.904], [7.209, 8.604, 15.869], [0.965, 6.009, 15.833], [7.17, 4.067, 15.851], [0.928, 1.507, 15.862], [7.154, 13.163, 15.914], [3.058, 4.112, 15.849], [3.033, 13.204, 15.959], [0.93, 10.43, 15.966], [7.19, 10.938, 17.158], [3.023, 10.935, 17.177], [0.923, 12.709, 17.19], [7.193, 1.875, 17.129], [5.102, 12.657, 17.144], [3.01, 1.908, 17.116], [0.939, 3.705, 17.11], [7.204, 6.389, 17.105], [5.117, 3.621, 17.08], [3.031, 6.397, 17.093], [0.944, 8.183, 17.129], [5.119, 8.151, 17.107], [0.928, 10.546, 18.586], [5.112, 10.519, 18.559], [3.03, 13.083, 18.588], [0.939, 1.526, 18.527], [7.17, 13.081, 18.587], [5.102, 1.488, 18.534], [3.043, 4.047, 18.488], [0.943, 6.05, 18.515], [7.188, 4.04, 18.506], [5.12, 6.022, 18.543], [3.031, 8.55, 18.529], [7.19, 8.551, 18.533], [7.193, 10.933, 19.991], [3.013, 10.912, 19.968], [0.93, 12.716, 19.97], [7.195, 1.906, 19.962], [5.102, 12.644, 20.011], [3.022, 1.906, 19.952], [0.944, 3.684, 19.888], [7.202, 6.423, 19.961], [5.125, 3.64, 19.918], [3.032, 6.407, 19.926], [0.94, 8.207, 19.953], [5.1, 8.162, 19.973]]}}], "notes_on_the_results": {"notes": ["in cells 1 and 2 the two interfaces together are rich in the semiconductor's anions, as the search could choose among a face's endings and add atoms; a real contact with fewer to draw on could have another barrier", "at electron barriers under 0.18 eV the Fermi level is inside r²SCAN's own conduction band, whose electrons may hold the barrier up", "a negative interface energy may mean that the two crystals gain by reacting, or may come from where a free chemical potential was put in its range. The barrier is that of the arrangements found, and another search could give a different one", "the search could add or remove atoms at the chemical potentials given, as if from a reservoir, and the interface energy includes what that gained; had the two crystals been their only source, with pure elements left over, the same cells would give −0.14 J/m², or less if those elements reacted in turn", "the calculated gap is 0.2 to 0.4 eV narrower than the measured one"]}, "run_times": ["structure search with the learned potential PET-MAD, 2 runs (225 to 226 atoms): 1,384 to 1,848 s each on 16 vCPUs (AMD EPYC, Intel Xeon).", "r²SCAN relaxation in our DFT code, 2 runs (225 to 226 atoms): 863 to 1,152 s each on 60 vCPUs (AMD EPYC, Intel Xeon).", "r²SCAN single point in our DFT code (225 atoms): 568 s on 60 vCPUs (AMD EPYC).", "r²SCAN single point in our DFT code (226 atoms): 234 s on 60 vCPUs (AMD EPYC)."]}